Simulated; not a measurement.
{"formula": "BaPd2InSn", "space_group": "P4/nmm", "property": "optical response and colour of a metal", "method": {"name": "r²SCAN", "program": "dft", "known_error": "In our tests on 21 metals, its reflectance near 633 nm missed the measured one by 4 percentage points in the median, but by 19 to 28 in copper, TiN and AuAl₂, and in an earlier test by 38 in VN."}, "notes": ["The spectrum is that of independent particles, without local fields or spin–orbit coupling. The free electrons' damping isn't calculated, but taken as 0.1 eV. The transitions between bands are smeared by 0.1 eV, and their lifetimes, which would smooth peaks and dips, are left out.", "A reflectance is a flat surface's at normal incidence, and the colour is that of its mirror reflection in daylight. They and ε are means over polarisations. The film is free-standing and has that mean ε, and the sunlight is AM1.5G. The sphere is far smaller than the wavelength, and a value for a range is a mean over photon energy.", "The lowest plasmon is taken as the first energy at which ε₁ rises through zero with an ε₂ under 2, or under 5 if that zero is sharp. The strongest peak of energy loss can lie far higher. Over 8 eV ε₁ often grazes zero, so the plasmon can be many eV wide, and another zero could have counted. Its energy hasn't been tested against measurement."], "caution": "The crystal's structure or ground state is in some doubt; see the notes after the results.", "structure": {"origin_choice": 2, "cell": {"a": 4.818, "c": 10.622}, "sites": [["Ba", "2c", 0.25, 0.25, 0.241], ["Pd", "2a", 0.75, 0.25, 0], ["Pd", "2c", 0.25, 0.25, 0.6236], ["In", "2c", 0.25, 0.25, 0.8826], ["Sn", "2b", 0.75, 0.25, 0.5]], "relaxed_in": "r²SCAN", "starting_structure": "a calculated one from the Open Quantum Materials Database"}, "values": {"unscreened_plasma_energy_of_free_electrons_eV": 4.4, "least_unscreened_plasma_energy_over_polarisations_eV": 2.45, "polarisation_of_plasmon_and_onset": "across c", "lowest_plasmon_eV": 10.37, "interband_onset_eV": null, "reflectance_percent": {"450 nm": 40, "550 nm": 68, "633 nm": 73, "650 nm": 72}, "permittivity_at_633_nm": {"ε1": -13, "ε2": 11}, "interband_ε2": {"0.5 eV": 56, "0.75 eV": 46, "1 eV": 46, "1.25 eV": 35, "1.5 eV": 20, "2 eV": 9.3, "3 eV": 6.0, "5 eV": 5.4}, "plasmonic_quality_−ε1/ε2_at_633_nm": 1.2, "colour_CIELAB": {"L*": 86, "a*": -3, "b*": 24, "C*": 24}, "sunlight_absorbed_by_an_opaque_piece_percent": 33, "daylight_through_a_10_nm_film_percent": 47, "width_of_hyperbolic_range_eV": 0.0, "absorption_of_a_small_sphere_in_water_um2_per_um3": {"400 to 700 nm": 35, "700 to 1350 nm": 4.0}, "mean_interband_ε2_from_800_to_2500_nm": 39}, "ground_state": {"method": "r²SCAN", "program": "dft", "energy_above_hull_meV_per_atom": 31, "magnetic_order": "none"}, "notes_on_the_results": {"notes": ["The free electrons' plasma energy is 4.40 eV (5.1 across c and 2.5 along c). The plasmon is given for light polarised across c, where the crystal conducts best. That polarisation's ε₁ first rises through zero at 4.09 eV, but with an ε₂ of 4.7 that is too damped to count as a plasmon. With such a loss a zero counts only if its width is under a fifth of its energy, and this one's width is 2.45 eV. The lowest zero that is sharp, or has little loss, is the plasmon at 10.37 eV.", "Up to 8 eV, the mean ε₂ of the transitions between bands has a local peak of 7.2 at 4.6 eV. For light polarised across c, the ε₂ of the transitions between bands is already over 1 at 0.3 eV, the lowest energy that is looked at, so no onset is given. A clear window, in which it stays under 1 just above the plasmon, is looked for only where the plasmon lies under 5 eV.", "At 633 nm, depending on the polarisation, it reflects 75% across c and 69% along c, a contrast of 6 points.", "Between 0.5 and 5 eV, a small sphere of it in water absorbs with its most prominent peak at 2.63 eV, where its cross-section for each volume is 57 μm² per μm³ and ε is −3.7 + 4.5i for the polarisation that absorbs most. By 5 eV that cross-section has risen further, to 78. The sphere's plasmon needs ε₁ near −3.5 and a small ε₂.", "From 2.84 eV to 4.08 eV, ε₁ is negative for one polarisation and positive for another, and that is the widest of several such stretches. But to count as hyperbolic it has to be larger in size than ε₂ in both, and no such range is 0.05 eV wide. Within that stretch it comes nearest at 3.20 eV, where ε is −2.3 + 5.6i across c and 1.5 + 5.7i along c.", "The remaining notes are on the crystal's structure and ground state.", "Another structure of this formula, one from OQMD in space group P4/nmm too but with its atoms arranged differently, lies 23 meV per atom below the crystal."]}, "run_times": {"this_property": ["r²SCAN single point with independent-particle optics (10 atoms, 256 k-points, 128-point k-mesh for the optics, 175 bands, k·p interpolation between the k-points): 2.0 min on 4 vCPUs (AMD EPYC)."]}}